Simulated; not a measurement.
{"formula": "Ba2YbBiO6", "space_group": "R-3", "property": "magnetic ordering temperature, exchange couplings and magnons", "method": {"name": "r²SCAN fit to collinear orders' energies, with a classical Monte Carlo", "program": "The DFT code and UppASD 6.0.2", "known_error": "Our tests had too few crystals with such spins to give its error."}, "notes": ["The Curie–Weiss temperature is much rougher than an ordering temperature, and can have the wrong sign where couplings compete.", "With the same couplings, quantum spins S would have mean-field and Curie–Weiss temperatures (S + 1)/S times as large as these classical ones.", "The remaining notes are on the crystal's structure and ground state.", "r²SCAN binds trivalent Yb too weakly, by about 0.6 eV for each Yb atom beyond its usual error, and divalent YbCl₂ by 0.4, in our tests against measurement. It also puts Yb's filled 4f levels too high, which narrows the gap of a compound of divalent Yb or closes it.", "The ground state leaves out spin–orbit coupling, which may narrow or close its gap.", "Beside the open 4f shell of trivalent Ce, Eu or Yb, the gap in r²SCAN usually opens at the 4f levels, and was 4 to 8 times too narrow in our tests on five oxides.", "r²SCAN can choose the wrong magnetic order, or give one to a crystal that really has none."], "caution": "Some of these results are doubtful; see the notes after them.", "values": {"neel_temperature_K": null}, "structure": {"cell": {"a": 6.056, "c": 14.709}, "sites": [["Ba", "6c", 0, 0, 0.2504], ["Yb", "3a", 0, 0, 0], ["Bi", "3b", 0, 0, 0.5], ["O", "18f", 0.0079, 0.4654, 0.2486]], "relaxed_in": "r²SCAN", "starting_structure": "a calculated one from the Materials Project"}, "ground_state": {"method": "r²SCAN", "program": "dft", "energy_above_hull_meV_per_atom": 0, "magnetic_order": "antiferromagnetic"}, "notes_on_the_results": {"notes": ["The fit is too poor for any of the figures below to be given as a value. Such a misfit comes from couplings of more than two spins, from orbitals that are filled differently in different orders, or from longer couplings than could be fitted.", "The couplings are from the energies of collinear orders, with the relaxed crystal held. 12 runs were made, in cells of up to 40 atoms, of which 1 is left out, for moments that changed their sizes or directions. The k-meshes have 32 to 75 points.", "They are fitted to E = −Σ J e·e over pairs of unit vectors, so a positive J favours parallel spins. There are 3 couplings, out to 8.5 Å, which take in those of longer bonds. Of the couplings, 1 is too small to tell from none, and taken as none. The fit misses the energies by 22 meV per spin, where those energies span 130 meV per spin. The spins are Yb 1.0 μB, by the orders' net moments. Spin–orbit coupling is left out, and the functional describes the f moments of Yb badly, so what follows may be far from the truth.", "The chief couplings in meV, each with the first atom's number of such neighbours and how their spins lie: Yb–Yb −17.3 (6 at 6.06 Å, 67% opposed), +16.4 (6 at 8.54 Å, parallel).", "All of one atom's couplings add up to: Yb +133 meV. In such a sum each counts as positive where it favours this order. In the model, parallel spins lie 69 meV per spin above this order, with the structure held.", "In the model this order is stable against every small turn, so no spiral, canting or other order lies lower.", "In a classical Monte Carlo (UppASD) it orders at 361 K, against 515 K in mean field. The order's stiffness depends on distant couplings, which stand in for all longer ones, so the Monte Carlo's figure is rough. The Curie–Weiss temperature is −20 K.", "Magnons, by UppASD's linear spin-wave theory without anisotropy: their band is 514 meV wide, and long waves travel at 170 km/s in the fastest direction and 110 in the slowest. But the long waves depend too much on distant couplings for that to be given as a value.", "The remaining notes are on the crystal's structure and ground state.", "A further run with spin–orbit coupling ended with markedly other moments than the ground state's, which may or may not be the coupling's doing."]}, "run_times": {"this_property": ["r²SCAN single point, 12 runs (spin-polarised): from 34 s (20 atoms, 64 k-points) to 8.1 min (40 atoms, 40 k-points) on 16 vCPUs (AMD EPYC), summing to 41 min.", "UppASD, classical Heisenberg Monte Carlo temperature scan with the model's ground state and spin waves (2 spins and 12 couplings per cell, supercells of some thousands of spins): 35 s on 16 vCPUs (AMD EPYC).", "Together these used 11 vCPU-hours."]}}